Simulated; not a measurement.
{"formula": "Tl2UO2(PO4)2", "space_group": "P-1", "property": "relaxed structure and formation energy", "method": {"name": "r²SCAN", "program": "dft", "known_error": "On compounds of Pa to Cm in our tests, with or without rVV10, it missed over 50 measured formation enthalpies by 0.07 to 0.08 eV per atom and 147 volumes by 2.2% on average. Its competing phases and elements may have used any of our builds. Put on one zero, their energies agreed within 0.13 meV per atom in nine of ten, but about one magnetic run in fifty ended in another state."}, "notes": ["A learned potential took the relaxation's first steps, and DFT finished it. No distortion of lower symmetry was looked for, except any that an order of spins or orbitals brings, so the crystal may be unstable against one.", "The values with spin–orbit coupling rest on a further run, with no atom moved. All the others leave it out. With Pa to Cm we haven't tested the coupling's effect on the formation energy against measurement, and it can differ much between functionals and between programs.", "The hull is built from a list of measured and predicted phases of these elements, in the same method. Most of those were relaxed by a learned potential and then loosely by DFT, which in a few left the potential's cell as it was.", "In our tests the cohesive energies of Th to Cm missed by up to 1 eV per atom.", "Without spin–orbit coupling, which lowers free atoms of Tl, Pb, Bi and Po, the cohesive energy is too high.", "A label such as Tl1 counts that element's sites, in the structure's order.", "Our list of phases has no other structure of this formula, so none was compared.", "Uranium has no stable isotope, so this crystal is radioactive.", "Where empty 5f levels set the gap, that in r²SCAN can be far narrower than a hybrid functional's, and we haven't tested it against measurement."], "caution": "Some of these results are doubtful; see the notes after them.", "structure": {"cell": {"a": 6.591, "b": 6.716, "c": 10.716, "alpha": 80.56, "beta": 73.4, "gamma": 78.52}, "sites": [["Tl", "2i", 0.215, 0.2913, 0.025], ["Tl", "2i", 0.2473, 0.9584, 0.6901], ["U", "2i", 0.3691, 0.6036, 0.349], ["P", "2i", 0.1134, 0.4736, 0.7062], ["P", "2i", 0.2943, 0.7802, 0.0258], ["O", "2i", -0.018, 0.6624, 0.7677], ["O", "2i", 0.0209, 0.6508, 0.3372], ["O", "2i", 0.1546, 0.6431, -0.0077], ["O", "2i", 0.147, 0.9747, 0.0751], ["O", "2i", 0.2518, 0.3362, 0.7933], ["O", "2i", 0.2907, 0.537, 0.5818], ["O", "2i", 0.3433, 0.8658, 0.371], ["O", "2i", 0.4009, 0.6503, 0.1298], ["O", "2i", 0.3841, 0.3382, 0.3442], ["O", "2i", 0.4823, 0.831, 0.9086]], "relaxed_in": "r²SCAN", "before_relaxation": {"source": "a guess, made by putting other elements into another crystal's structure, and relaxing or resizing it with learned potentials", "space_group": "P-1", "cell": {"a": 6.535, "b": 6.837, "c": 11.257, "alpha": 87.14, "beta": 75.9, "gamma": 79.75}, "sites": [["Tl", "2i", 0.1784, 0.2982, 0.0556], ["Tl", "2i", 0.248, 0.9608, 0.6732], ["U", "2i", 0.3764, 0.6069, 0.3532], ["P", "2i", 0.1262, 0.4776, 0.6807], ["P", "2i", 0.2844, 0.7739, 0.0487], ["O", "2i", 0.0021, 0.6644, 0.753], ["O", "2i", 0.0197, 0.6383, 0.3637], ["O", "2i", 0.1384, 0.6367, 0.0092], ["O", "2i", 0.1484, 0.9793, 0.075], ["O", "2i", 0.2681, 0.3477, 0.7548], ["O", "2i", 0.2894, 0.5408, 0.5669], ["O", "2i", 0.3445, 0.8648, 0.397], ["O", "2i", 0.3499, 0.6732, 0.1597], ["O", "2i", 0.4132, 0.3469, 0.3166], ["O", "2i", 0.4857, 0.7789, 0.9447]]}}, "values": {"formation_energy_eV_per_atom": -2.264, "energy_above_hull_meV_per_atom": 0, "cohesive_energy_eV_per_atom": 5.25, "band_gap_eV": 2.14, "gap_is_direct": false, "least_direct_gap_eV": 2.4, "density_g_per_cm3": 6.52, "volume_Å3_per_atom": 14.75, "magnetic_order": "none", "formation_energy_with_spin_orbit_eV_per_atom": -2.248, "band_gap_with_spin_orbit_eV": 2.07, "least_direct_gap_with_spin_orbit_eV": 2.12, "dimensions_of_bonding": 3, "is_polar": false, "nearest_neighbours_Å": {"P–O": 1.52, "U–O": 1.77, "Tl–O": 2.21}, "neighbours": {"Tl1": "7 O at 2.21 to 2.66 Å", "Tl2": "8 O at 2.78 to 3.16 Å [2 more O at 3.43 to 3.53 Å]", "U": "7 O (2 at 1.77 to 1.78 and 5 at 2.27 to 2.60 Å, the nearest two 174° apart)", "P1 and P2": "4 O at 1.52 to 1.57 Å", "O1, O4 and O10": "1 P at 1.52 to 1.54 Å and 2 Tl (1 at 2.21 to 2.27 and 1 at 2.78 to 3.08 Å)", "O2 and O8": "1 P at 1.53 to 1.54 Å, 1 U at 2.27 to 2.29 Å and 1 Tl at 2.66 to 2.88 Å", "O3": "1 P at 1.57 Å and 2 Tl at 2.30 and 2.44 Å", "O5": "1 P at 1.56 Å, 2 Tl at 2.40 and 2.94 Å and 1 U at 2.60 Å", "O6": "1 P at 1.56 Å, 2 U at 2.38 and 2.52 Å and 1 Tl at 3.16 Å", "O7 and O9": "1 U at 1.77 to 1.78 Å and 1 Tl at 2.79 to 3.02 Å"}, "shortest_distances_of_other_pairs_Å": {"Tl–P": 3.07, "Tl–Tl": 3.66}, "lowest_mixture_of_other_formulas": [{"formula": "Tl2P2O7", "space_group": "P-1", "share_of_atoms": 0.733, "formation_energy_eV_per_atom": -1.898, "structure_is_from": "OQMD"}, {"formula": "UO3", "space_group": "I4/mmm", "share_of_atoms": 0.267, "formation_energy_eV_per_atom": -3.24, "structure_is_from": "our own calculations"}], "energy_above_that_mixture_meV_per_atom": -8}, "notes_on_the_results": {"notes": ["The crystal's relaxation moved far from the starting structure.", "Through its 7 O, Tl1 shares edges with 2 Tl, 1 U and 1 P, and corners with 2 Tl and 5 P. Through its 8 O, Tl2 shares edges with 1 Tl, 2 U and 2 P, and corners with 2 Tl, 2 U and 2 P. Through its 7 O, U shares edges with 3 Tl, 1 U and 1 P, and corners with 2 Tl and 3 P. Through its 4 O, P1 shares edges with 2 Tl and 1 U, and corners with 2 Tl and 2 U. Through its 4 O, P2 shares an edge with 1 Tl, and corners with 5 Tl and 1 U.", "The formation energy is relative to hcp Tl, α-U, black P (measured enthalpies usually start from red P or else from white P, which lies higher) and O₂ molecules.", "No moments survive from a start with parallel spins.", "The band gap is indirect, from the zone-boundary point k = (0.5, 0.5, 0) to Γ. The least direct gap lies at the zone-boundary point k = (0.5, 0.5, 0). Here k is in the reciprocal axes of the conventional cell."]}, "run_times": {"relaxation_and_ground_state": ["The learned potential PET-OMat, first guess at the structure, which DFT may not use (30 atoms): 14 s on 4 vCPUs (AMD EPYC).", "r²SCAN single point (30 atoms, 24 k-points, spin-polarised): 22 s on 16 vCPUs (Intel Xeon).", "r²SCAN single point (30 atoms, 18 k-points): 27 s on 4 vCPUs (Intel Xeon).", "r²SCAN relaxation, 3 runs (30 atoms): from 39 s (32 k-points, 2 steps) to 6.3 min (24 k-points, 30 steps) on 16 vCPUs (Intel Xeon), summing to 8.5 min.", "r²SCAN single point with band energies, 3 runs (30 atoms, 32 k-points): from 17 s (bands at 30 k-points) to 41 s (bands at 114 k-points) on 16 vCPUs (Intel Xeon), summing to 80 s.", "r²SCAN+SOC single point with band energies (30 atoms, 18 k-points, bands at 13 k-points): 40 s on 16 vCPUs (Intel Xeon).", "Together these used 2.9 vCPU-hours."]}}